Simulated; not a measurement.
{"material": "AlN with B on 12.5% of the cation sites, stress-free", "series": ["AlN with n B on cation sites, in a cell of 48 formula units, stress-free: the number n changes", "Wurtzites with 6 B on cation sites, in a cell of 48 formula units, stress-free: the host changes"], "method": "Plane-wave PAW DFT in our DFT code, with static nuclei, in a neutral periodic cell of 48 formula units, Al42B6N48. Structures were searched with the learned potential PET-MAD, which also proposed the steps, and relaxed on r²SCAN+rVV10's forces at the k-point (¼, ¼, ¼). Values in r²SCAN, PBEsol and LDA are each relaxed again in that functional, on its own lattice, and HSE06's are single points on the r²SCAN+rVV10 structures. Energies, gaps and charges are taken on four k-points that include Γ, after a search for lower electronic states, which also tries spin in the main method, and in the others if the gap is narrow. A gap is between the last filled and the first empty level there, a defect's included. The smooth cutoff is centred at 570 eV, or 510 eV in HSE06. The cell's size and c/a are free, and it keeps its hexagonal shape. The cations are in one fixed quasi-random arrangement. Coordinations are Hoppe's effective ones, with their weighted bond lengths. The dopants' and vacancies' sites aren't searched again in the reversed state, so it can differ in energy. Uniform reversal is a climbing elastic band on which the columns of atoms along c are held in step. The atoms are otherwise free. A barrier is its top over the starting state. That top wasn't tested for a second unstable direction, so a lower way may lie beside it. The polarisation is half the charge that a reversal moves along c, by Berry phases. Those phases, and the images' and the reversed state's energies, are at (¼, ¼, ¼). The steepest slope is the field along c at which the band's own path would run downhill throughout. Nothing is relaxed in a field, so it only estimates the intrinsic coercive field. Real films switch by nuclei and moving walls, at lower fields. The free path holds no atoms, and its barrier depends on the cell's size. It was searched with PET-MAD, on which its way between the saddles rests. The other methods have only the saddle that is highest in the main one.", "known_errors": ["The checks against measurements give mean differences, for r²SCAN+rVV10 unless another method is named. Our marks were set beforehand. A value's is in brackets, and changes between compositions or stresses have to be within 50% of their size, with 80% going the right way.", "The polarisation, against the remanent one of AlScN, AlBN, AlYN, AlGdN, GaScN and ZnMgO films: 7% off on 15 values (mark 10%); the changes are 37% off; 6 of 6 go the right way. This met our marks.", "The steepest slope of a uniform reversal's energy against its polarisation, in stress-free cells, against alloy films' coercive fields: 4.0 times as large on 9 values (mark 50%). This missed our marks. In clamped AlScN it's 6 times. Films switch by nuclei and moving walls.", "That slope's relative changes, against those of coercive fields: the changes are 39% off; 12 of 14 go the right way. This met our marks.", "Barriers have no measured values. Other dopants weren't checked, nor the effects of vacancies.", "VASP's r²SCAN+rVV10 differs by 1% on 6 barriers (of 228 meV per formula unit on average).", "In undoped crystals, on 24 barriers (of 409 meV per formula unit on average), the differences from the RPA are 3% for r²SCAN+rVV10, 4% for r²SCAN, 8% for PBEsol, 4% for LDA and 2% for HSE06.", "The free path is searched twice, the second time harder, and the lower sound one is kept. ", "Our DFT code warns that the Berry phases' mesh is coarse, but 2×2×4 k-points changed 7 polarisations by 0.2% at most.", "Another quasi-random arrangement of the dopants changed 12 uniform barriers by 4% on average, and 19 meV per formula unit at most."], "starting_state": {"r²SCAN+rVV10": {"a_A": 3.039, "c_A": 4.877, "c_over_a": 1.605, "mean_u": 0.3811, "least_and_most_buckling_of_a_column_A": [0.51, 0.7], "volume_per_cation_site_A3": 19.51, "by_element": {"Al": {"coordination": 4.0, "bond_A": 1.879, "bader_charge_e": 2.5}, "B": {"coordination": 3.9, "bond_A": 1.657, "bader_charge_e": 2.18}, "N": {"coordination": 3.7, "bond_A": 1.833, "bader_charge_e": -2.46}}}, "gap_eV": {"r²SCAN+rVV10": 4.98, "HSE06": 5.75}}, "uniform_reversal": {"by the layered hexagonal structure": {"motion": "Each buckled layer flattens, and buckles the other way.", "barrier_meV_per_formula_unit": {"r²SCAN+rVV10": 291.5, "r²SCAN": 295.7, "PBEsol": 268.4, "LDA": 273.8, "HSE06": 291.9}, "polarisation_uC_per_cm2": {"r²SCAN+rVV10": 141.5, "r²SCAN": 141.2, "PBEsol": 140.4, "LDA": 142.7}, "steepest_slope_as_a_field_there_and_back_MV_per_cm": {"r²SCAN+rVV10": [33.2, 33.3], "r²SCAN": [33.5, 33.5], "PBEsol": [30.6, 30.5], "LDA": [31.6, 31.6]}, "reversed_state's_energy_meV_per_formula_unit": {"r²SCAN+rVV10": 0.2, "r²SCAN": 0.3, "PBEsol": 0.1, "LDA": 0.0}, "r²SCAN+rVV10": {"anions'_mean_travel_against_the_cations_A": 1.16, "effective_charge_of_an_anion_over_that_travel_e": -2.97, "images": {"charge_switched_uC_per_cm2": [0.0, 7.9, 19.4, 37.1, 63.5, 99.7, 142.2, 182.6, 218.0, 244.8, 263.2, 275.1, 283.0], "energy_meV_per_formula_unit": [0.0, 17.8, 63.8, 131.9, 211.8, 273.6, 291.9, 274.1, 215.3, 136.0, 65.5, 18.3, 0.2], "largest_force_left_eV_per_A": 0.05}}, "top": {"r²SCAN+rVV10": {"a_A": 3.155, "c_A": 4.407, "c_over_a": 1.397, "mean_u": 0.5006, "least_and_most_buckling_of_a_column_A": [-0.02, 0.0], "volume_per_cation_site_A3": 18.99, "by_element": {"Al": {"coordination": 4.0, "bond_A": 1.898, "bader_charge_e": 2.52}, "B": {"coordination": 2.9, "bond_A": 1.544, "bader_charge_e": 2.26}, "N": {"coordination": 3.2, "bond_A": 1.792, "bader_charge_e": -2.49}}}, "gap_eV": {"r²SCAN+rVV10": 3.7, "HSE06": 4.44}}}}, "lowest_free_path_found": {"search": "PET-MAD relaxed 10 paths, towards 1 reversed state. The one that was kept, by its r²SCAN+rVV10 top, began as the route by the layered hexagonal structure, taken by single columns. It has 26 high summits in PET-MAD, of which r²SCAN+rVV10 refined 1.", "barrier_meV_per_formula_unit": {"r²SCAN+rVV10": 81.6, "r²SCAN": 78.1, "PBEsol": 79.2, "LDA": 82.7, "HSE06": 78.2}, "r²SCAN+rVV10": {"barrier_eV_per_cell": 3.92, "barrier_over_the_lowest_uniform_one": 0.28, "columns_at_the_top": {"under a fifth of the way": 7, "on their way": 1, "over four fifths of the way": 16}}, "top": {"r²SCAN+rVV10": {"a_A": 3.05, "c_A": 4.934, "c_over_a": 1.617, "mean_u": 0.5437, "least_and_most_buckling_of_a_column_A": [-0.71, 0.73], "volume_per_cation_site_A3": 19.88, "by_element": {"Al": {"coordination": 3.9, "bond_A": 1.875, "bader_charge_e": 2.5}, "B": {"coordination": 3.9, "bond_A": 1.65, "bader_charge_e": 2.2}, "N": {"coordination": 3.7, "bond_A": 1.827, "bader_charge_e": -2.46}}}, "gap_eV": {"r²SCAN+rVV10": 4.57, "HSE06": 5.32}}}, "changes": {"from": "AlN, stress-free", "the barrier to uniform reversal by the layered hexagonal structure, in meV per formula unit": {"r²SCAN+rVV10": 65.3, "r²SCAN": 60.9, "PBEsol": 73.9, "LDA": 79.7, "HSE06": 68.3, "methods_agree_on_the_sign": "yes"}, "the barrier on the lowest free path found, in meV per formula unit": {"r²SCAN+rVV10": -13.4, "r²SCAN": -13.3, "PBEsol": -13.3, "LDA": -13.3, "HSE06": -13.8, "methods_agree_on_the_sign": "yes"}, "the polarisation that reverses by the layered hexagonal structure, in μC/cm²": {"r²SCAN+rVV10": 6.5, "r²SCAN": 6.5, "PBEsol": 6.6, "LDA": 6.7, "methods_agree_on_the_sign": "yes"}}, "r²SCAN+rVV10_structure_at_the_top_by_the_layered_hexagonal_structure": {"cell_A": [[9.464, 0.0, 0.0], [0.0, 10.928, 0.0], [0.0, 0.0, 8.814]], "fractional_positions": {"Al": "0.9990 0.9992 0.9715; 0.1639 0.2510 0.9689; 0.9911 0.1755 0.2272; 0.1581 0.4153 0.2162; 0.0083 0.9999 0.4675; 0.1744 0.2476 0.4697; 0.0012 0.1654 0.7125; 0.1848 0.4235 0.7183; 0.9982 0.4984 0.9517; 0.1705 0.7456 0.9846; 0.9895 0.6599 0.2257; 0.1685 0.9168 0.2151; 0.0042 0.4990 0.4864; 0.1803 0.7438 0.4587; 0.0149 0.6673 0.7157; 0.1795 0.9093 0.7240; 0.3358 0.9974 0.9702; 0.4979 0.2577 0.9821; 0.3323 0.1591 0.2136; 0.4985 0.4236 0.2197; 0.4865 0.2557 0.4606; 0.3348 0.1702 0.7281; 0.3364 0.5020 0.9817; 0.5057 0.7430 0.9753; 0.3398 0.6583 0.2186; 0.5058 0.9096 0.2141; 0.4939 0.7409 0.4683; 0.4918 0.9100 0.7249; 0.6674 0.0020 0.9690; 0.8301 0.2549 0.9573; 0.6670 0.1772 0.2271; 0.6554 0.0030 0.4705; 0.8294 0.2583 0.4827; 0.6541 0.1759 0.7138; 0.8244 0.4177 0.7174; 0.6670 0.5004 0.9675; 0.8333 0.7483 0.9531; 0.8282 0.9108 0.2291; 0.6548 0.5016 0.4757; 0.8308 0.7467 0.4877; 0.6543 0.6600 0.7194; 0.8330 0.9195 0.7111", "B": "0.3342 0.9954 0.4701; 0.4932 0.4300 0.7229; 0.3349 0.4999 0.4496; 0.3438 0.6598 0.7236; 0.8327 0.4288 0.2231; 0.6812 0.6620 0.2237", "N": "0.9977 0.0005 0.2281; 0.1664 0.2481 0.2278; 0.9967 0.1716 0.4655; 0.1940 0.4268 0.4733; 0.0073 0.9959 0.7113; 0.1672 0.2529 0.7112; 0.9958 0.1673 0.9747; 0.1653 0.4168 0.9628; 0.9761 0.4874 0.2246; 0.1624 0.7481 0.2277; 0.0037 0.6691 0.4694; 0.1949 0.9229 0.4724; 0.0078 0.5000 0.7141; 0.2003 0.7305 0.7157; 0.0017 0.6651 0.9728; 0.1625 0.9115 0.9672; 0.3374 0.9928 0.1934; 0.4948 0.2506 0.2280; 0.3342 0.1376 0.4713; 0.4740 0.4301 0.4430; 0.3369 0.0035 0.7474; 0.4875 0.2840 0.7146; 0.3330 0.1710 0.9710; 0.5061 0.4204 0.0001; 0.3220 0.4944 0.1987; 0.5358 0.7307 0.2267; 0.3362 0.6393 0.4440; 0.4729 0.9199 0.4666; 0.3575 0.5141 0.7373; 0.4727 0.7381 0.7168; 0.3381 0.6705 0.9988; 0.5078 0.9093 0.9728; 0.6671 0.0062 0.2280; 0.8255 0.2853 0.2217; 0.6596 0.1745 0.4741; 0.8282 0.4243 0.4996; 0.6587 0.0008 0.7120; 0.8312 0.2452 0.7188; 0.6622 0.1697 0.9675; 0.8311 0.4203 0.9411; 0.6924 0.5144 0.2263; 0.8122 0.7369 0.2220; 0.6634 0.6676 0.5031; 0.8311 0.9165 0.4696; 0.6341 0.4858 0.7165; 0.8413 0.7497 0.7194; 0.6689 0.6639 0.9402; 0.8325 0.9161 0.9712"}}, "run_times": ["one route's r²SCAN+rVV10 relaxations and elastic bands in our DFT code, with starts and steps from PET-MAD (96 atoms): 655 s on 4 vCPUs (AMD EPYC).", "a search for paths with PET-MAD, and its r²SCAN+rVV10 saddles in our DFT code (96 atoms): 2,456 s on 8 vCPUs (AMD EPYC).", "a search for paths with PET-MAD, and its r²SCAN+rVV10 saddles in our DFT code (96 atoms): 3,878 s on 16 vCPUs (AMD EPYC).", "r²SCAN+rVV10 single points in our DFT code, with a search for lower electronic states and Bader charges (96 atoms): 163 s on 16 vCPUs (AMD EPYC).", "the phases, bands and saddle relaxed again in r²SCAN, in our DFT code, with steps from PET-MAD (96 atoms): 318 s on 8 vCPUs (AMD EPYC).", "r²SCAN single points in our DFT code, with a search for lower electronic states (96 atoms): 42 s on 16 vCPUs (AMD EPYC).", "the phases, bands and saddle relaxed again in PBEsol, in our DFT code, with steps from PET-MAD (96 atoms): 302 s on 8 vCPUs (AMD EPYC).", "PBEsol single points in our DFT code, with a search for lower electronic states (96 atoms): 37 s on 16 vCPUs (AMD EPYC).", "the phases, bands and saddle relaxed again in LDA, in our DFT code, with steps from PET-MAD (96 atoms): 315 s on 8 vCPUs (AMD EPYC).", "LDA single points in our DFT code, with a search for lower electronic states (96 atoms): 28 s on 16 vCPUs (AMD EPYC).", "HSE06 single points in our DFT code, with a search for lower electronic states (96 atoms): 36 s on one H200.", "r²SCAN+rVV10 single points in our DFT code, with a search for lower electronic states and Berry phases (96 atoms): 81 s on 8 vCPUs (AMD EPYC).", "r²SCAN single points in our DFT code, with a search for lower electronic states and Berry phases (96 atoms): 82 s on 16 vCPUs (AMD EPYC).", "PBEsol single points in our DFT code, with a search for lower electronic states and Berry phases (96 atoms): 47 s on 16 vCPUs (AMD EPYC).", "LDA single points in our DFT code, with a search for lower electronic states and Berry phases (96 atoms): 44 s on 16 vCPUs (AMD EPYC)."]}